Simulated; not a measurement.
{"formula": "BiO(NO3)", "space_group": "Pcca", "property": "point defect", "of": {"defect": "Cl on O's site", "site": ["O", "4c", 0, 0.5067, 0.25]}, "method": {"name": "r²SCAN+rVV10 supercell at one k-point, searched from several starting structures in PBEsol, relaxed in VASP, given its energies by single points in our DFT code, corrected for its size, and set against HSE06's band edges", "program": "VASP 6.6.1 for the supercells' structures, with our DFT code for their energies, our DFT code for the band edges and the permittivity, and pydefect 0.10.1 for the correction", "known_error": "Twenty donors' levels were 0.15 eV from measured ones on average, but the seven deeper than 0.1 eV were 0.4 off and the worst 1.4; formation energies were 0.5 eV off for Schottky and Frenkel pairs, nearly all in halides, and a like calculation of neutral oxygen vacancies was 0.8 eV off. All those tests but the oxygen vacancies' had VASP's energies for the supercells, and not our DFT code's. The cells weren't relaxed again in our DFT code, which would usually change the energies only slightly. A capture's relaxation and emission peak are more sensitive to that."}, "notes": ["Only the nearest neighbours are listed, so longer bonds may be left out. In such a compound of Bi, HSE06's gap may be too wide as well as too narrow, and the levels' depths err with it. The edges' error also passes into the formation energies of charged states, and of those with a shallow or localised carrier.", "The remaining notes are on the crystal's structure and ground state.", "Without spin–orbit coupling, a wide gap in r²SCAN+rVV10 of an oxide of Bi is typically within about 10% of the measured edge of absorption.", "With spin–orbit coupling a gap in r²SCAN+rVV10 is usually too narrow, so it needn't be nearer the real one than the gap without."], "structure": {"cell": {"a": 5.63, "b": 9.223, "c": 5.646}, "sites": [["Bi", "4c", 0, 0.1321, 0.25], ["N", "4c", 0, 0.6366, 0.25], ["O", "4c", 0, 0.5067, 0.25], ["O", "4d", 0.25, 0, 0.0141], ["O", "8f", 0.1351, 0.2896, 0.8878]], "relaxed_in": "r²SCAN+rVV10", "starting_structure": "a guess, made by putting other elements into another crystal's structure, and relaxing or resizing it with learned potentials"}, "values": {"host_band_gap_eV": 4.09, "stable_charges": [1, -1], "transition_levels": [{"charges": "+1/-1", "above_valence_band_eV": 2.15, "below_conduction_band_eV": 1.94}], "formation_energy_with_fermi_level_at_valence_band_top_eV": {"+1": 1.0, "0": 3.31, "-1": 5.31}, "formation_energy_with_fermi_level_in_mid_gap_eV": 3.05, "growth_for_these_energies": {"chemical_potentials_from_elements_at_0_K_eV": {"Cl": -1.2, "O": -0.15}, "in_equilibrium_with": ["Cl₂ gas at 1000 K and 1 bar", "N₂ gas at 1000 K and 1 bar", "solid Bi₅O₇(NO₃) from the Materials Project"]}, "capture_of_a_carrier": {"charge_before": 0, "captures": "electron", "zero_phonon_line_eV": 2.1, "relaxation_energy_eV": null, "mean_phonon_energy_meV": null, "huang_rhys_factor": null, "classical_barrier_to_nonradiative_capture_eV": null, "emission_peak_if_radiative_eV": null, "emission_width_at_300_K_eV": null}}, "ground_state": {"method": "r²SCAN+rVV10", "program": "our DFT code", "energy_above_hull_meV_per_atom": 0, "magnetic_order": "none"}, "notes_on_the_results": {"notes": ["Charges from +1 to −1 were calculated, in a supercell of 96 atoms whose images lie 11.3 Å apart. There, at one mean-value k-point, away from Γ, VASP relaxed twelve defect structures with PBEsol, and then, with r²SCAN+rVV10, the best at each charge that the defect held. A relaxation stops, often at its first step in the second functional, once it is predicted to gain under 4 meV more in the first or 8 meV in the second, and that gain is counted. One that runs out of steps may have up to 50 meV left. The size correction (after Kumagai and Oba) uses a static permittivity of 11 to 44 by axis. Of three sites it is on the one that is lowest at a charge of +1, by 0.01 and 0.15 eV in PBEsol. Its other charges were started only there, and on another site its levels may differ.", "Aligned by the mean electrostatic potential, HSE06's valence-band top lies 0.66 eV below r²SCAN+rVV10's, and its conduction-band bottom 0.40 eV above r²SCAN+rVV10's, whose gap is 3.03 eV with the supercell's settings. These values leave out spin–orbit coupling, which narrows the ground state's gap by 0.60 eV. Unless it is said below, a deep level stays put while those edges move, so its depth changes by that edge's shift.", "The formation energies and levels are from single points in our DFT code with r²SCAN+rVV10, at the same k-point, on the structures that VASP relaxed: the perfect cell's and the defect's at charges of +1, 0 and −1. The elements' energies are our DFT code's too, as the chemical potentials are. The structures, the spins, the orbitals that decide which states count and the relaxation that follows a capture are VASP's. So are r²SCAN's own gap and band edges above, and the energy by which the perfect crystal traps a carrier, which therefore compares only roughly with the energies here.", "The level (+1/−1) takes more than one electron at once (negative U), and there the charge 0 lies 0.15 eV higher.", "At a charge of +1, it has 1 N at 1.67 Å, where O had 1 N at 1.20 Å, and lies 0.4 Å off the site. At a charge of −1, it has 1 Bi at 2.56 Å, 4 N at 2.58 to 3.11 Å and 10 O at 2.88 to 3.01 Å, where O had 4 N at 1.20 to 3.12 Å and 10 O at 2.17 to 2.97 Å, and lies 0.8 Å off the site, and one N atom has moved 0.7 Å away from the defect's site.", "By these energies the crystal can't form from N₂ and O₂ at 1000 K and 1 bar (−1.03 eV for N and −1.10 eV for O), so the growth that needs the least of those gases is taken, whether or not it is the best.", "At a charge of 0 the defect can capture an electron from the conduction-band bottom, which frees 2.10 eV. The energy that the atoms then give to phonons is uncertain, since before they move the captured carrier may lie partly in a band, so it isn't given, and nor is what follows from it. Any error in HSE06's gap passes into these energies. This capture is at the level (0/−1), 2.00 eV above the valence-band top and 2.10 eV below the conduction-band bottom. That isn't among the levels above, since the state at a charge of 0 misses being stable by 0.15 eV where it comes nearest. In that state, with one unpaired electron and 43% of the atoms' spin on one N, it has 1 N at 1.74 Å, where O had 1 N at 1.20 Å, and lies 0.4 Å off the site. The electron is taken from its band's edge, though by this method it first traps itself in this crystal, by 0.71 eV, which would lower the zero-phonon line by as much."]}, "run_times": {"this_property": ["Our DFT code, r²SCAN single point (24 atoms, 36 k-points): 14 s on 4 vCPUs (AMD EPYC).", "Our DFT code, r²SCAN single point (24 atoms, 150 k-points): 9 s on 16 vCPUs (AMD EPYC).", "Our DFT code, r²SCAN single point with band energies, 3 runs (24 atoms, 36 k-points): from 8 s (bands at 50 k-points) to 10 s (bands at 44 k-points) on 16 vCPUs (AMD EPYC), summing to 28 s.", "Our DFT code, HSE06 single point with band energies, 2 runs (24 atoms, 18 k-points): 50 s (bands at 1 k-point) and 61 s (bands at 3 k-points) on 16 vCPUs (Intel Xeon).", "Our DFT code, r²SCAN single point with band energies (24 atoms, 64 k-points, bands at 4 k-points): 25 s on 4 vCPUs (Intel Xeon).", "Our DFT code, r²SCAN DFPT Γ-point phonons, permittivity and Born charges with their ground state (24 atoms, 36 k-points, further k-points of its own for the field's response): 1.8 min on 16 vCPUs (Intel Xeon).", "Our DFT code, r²SCAN DFPT Γ-point phonons with their ground state (24 atoms, 120 k-points): 2.4 min on 16 vCPUs (Intel Xeon).", "pydefect, finite-size charge corrections, 15 runs: 2 to 3 s each on 4 vCPUs, summing to 34 s.", "Our DFT code, r²SCAN+rVV10 single point, 4 runs (96 atoms, 1 k-point): from 63 s to 1.8 min (both of those: charged cell) on 4 vCPUs (Intel Xeon), summing to 6.3 min.", "Our DFT code, r²SCAN+rVV10 single point with band energies (24 atoms, 64 k-points, bands at 4 k-points): 51 s on 4 vCPUs (Intel Xeon).", "Its runs, timed or not, include those on the perfect crystal, and any on an element, but not those behind its hull of competing phases."]}}